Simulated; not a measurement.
{"material": "ZrO2 with V on 3.12% of the cation sites and N on 1.56% of the anion sites, stress-free", "series": ["Fluorite oxides with 1 V on cation sites and 1 N on anion sites, in a cell of 32 formula units, stress-free: the host changes", "ZrO2 with 1 X on cation sites and 1 N on anion sites, in a cell of 32 formula units, stress-free: the element X changes", "ZrO2 with n V on cation sites and n N on anion sites, in a cell of 32 formula units, stress-free: the number n changes"], "method": "Plane-wave PAW DFT in our DFT code, with static nuclei, in a neutral periodic cell of 32 formula units, Zr31VO63N. Structures were searched with the learned potential PET-MAD, which also proposed the steps, and relaxed on r²SCAN+rVV10's forces at the k-point (¼, ¼, ¼). Values in r²SCAN, PBEsol and LDA are each relaxed again in that functional, on its own lattice, and HSE06's are single points on the r²SCAN+rVV10 structures. Energies, gaps and charges are taken on four k-points that include Γ, after a search for lower electronic states, which also tries spin in the main method, and in the others if the gap is narrow. A gap is between the last filled and the first empty level there, a defect's included. The smooth cutoff is centred at 570 eV, or 510 eV in HSE06. The cell's edges are free and its angles held. The polar phase's long axis is a, its polar and spacer layers alternate along b, and its polar axis is c. Space groups are those of the pure oxides. The starting state was tested for a plateau by relaxing its atoms further, towards 0.001 eV/Å, and then its cell if they moved, and any fall of over 0.5 meV per formula unit was kept. The reversed states and any minimum on a route weren't tested so. The cations are in one fixed quasi-random arrangement. Coordinations are Hoppe's effective ones, with their weighted bond lengths. The dopants' and vacancies' sites aren't searched again in the reversed state, so it can differ in energy. Uniform reversal is a climbing elastic band on which the rows of anions along c are held in step, as is the ions' net shift along a and b. The atoms are otherwise free. A barrier is its top over the starting state. That top wasn't tested for a second unstable direction, so a lower way may lie beside it. The polarisation is half the charge that a reversal moves along c, by Berry phases. Those phases, and the images' and the reversed state's energies, are at (¼, ¼, ¼). The steepest slope is the field along c at which the band's own path would run downhill throughout. Nothing is relaxed in a field, so it only estimates the intrinsic coercive field. Real films switch by nuclei and moving walls, at lower fields. The free path holds no atoms, and its barrier depends on the cell's size. It was searched with PET-MAD, on which its way between the saddles rests. The other methods have only the saddle that is highest in the main one.", "known_errors": ["The checks against measurements give mean differences, for r²SCAN+rVV10 unless another method is named. Our marks were set beforehand. A value's is in brackets, and changes between compositions or stresses have to be within 50% of their size, with 80% going the right way.", "The polarisation by the tetragonal route, against spontaneous ones inferred from Y-doped HfO2 films: 12% off on 3 values (mark 20%). This met our marks.", "That polarisation, against √3 times the remanent one of (111) HfO2 films with Ce, Y or Zr: 2.1 times as large on 5 values (mark 20%); the changes are 46% off; 2 of 2 go the right way. This missed our marks. A remanent value counts only the part of a film that is polar and switches.", "The steepest slope of a uniform reversal's energy against its polarisation, on the route where it's least, against the coercive fields along c of (111) HfO2 films with Ce, Y or Zr: 7.7 times as large on 5 values (mark 50%). This missed our marks. Films switch by nuclei and moving walls.", "Barriers have no measured values. Other dopants weren't checked, nor the effects of vacancies or strain.", "VASP's r²SCAN+rVV10 differs by 4% on 22 barriers (of 74 meV per formula unit on average).", "In undoped crystals, on 24 barriers (of 106 meV per formula unit on average), the differences from the RPA are 5% for r²SCAN+rVV10, 7% for r²SCAN, 5% for PBEsol, 9% for LDA and 12% for HSE06.", "The free path is searched twice, the second time harder, and the lower sound one is kept. ", "Our DFT code warns that the Berry phases' mesh is coarse, but 2×2×4 k-points changed 15 polarisations by 0.3% at most.", "Another quasi-random arrangement of the dopants changed 48 uniform barriers by 11% on average, and 37 meV per formula unit at most."], "starting_state": {"r²SCAN+rVV10": {"a_b_c_A": [5.279, 5.052, 5.078], "volume_per_cation_site_A3": 33.86, "by_element": {"V": {"coordination": 3.9, "bond_A": 1.835, "bader_charge_e": 2.19}, "Zr": {"coordination": 6.7, "bond_A": 2.143, "bader_charge_e": 2.69}, "O": {"coordination": 3.4, "bond_A": 2.138, "bader_charge_e": -1.34}, "N": {"coordination": 1.0, "bond_A": 1.642, "bader_charge_e": -1.18}}, "mean_anion_shifts_from_fluorite_A": {"tetragonal_along_a": 0.37, "polar_along_c": 0.275, "antipolar_along_c": 0.275}}, "gap_eV": {"r²SCAN+rVV10": 2.43, "HSE06": 3.8}}, "uniform_reversal": {"by the tetragonal structure": {"motion": "The threefold oxygens go back through their fluorite sites, and the same layers end polar.", "barrier_meV_per_formula_unit": {"r²SCAN+rVV10": 39.2, "r²SCAN": 37.6, "PBEsol": 38.6, "HSE06": 39.5}, "polarisation_uC_per_cm2": {"r²SCAN+rVV10": 50.9, "r²SCAN": 48.6, "PBEsol": 51.8, "LDA": 54.2}, "steepest_slope_as_a_field_there_and_back_MV_per_cm": {"r²SCAN+rVV10": [9.2, 11.1], "r²SCAN": [8.7, 10.4], "PBEsol": [9.3, 11.1], "LDA": [9.8, 11.6]}, "reversed_state's_energy_meV_per_formula_unit": {"r²SCAN+rVV10": 3.5, "r²SCAN": 3.7, "PBEsol": 2.2, "LDA": 2.8}, "r²SCAN+rVV10": {"tetragonal_minimum": "yes", "anions'_mean_travel_against_the_cations_A": 0.548, "effective_charge_of_an_anion_over_that_travel_e": -1.96, "images": {"charge_switched_uC_per_cm2": [0.0, 7.1, 13.8, 20.5, 26.1, 38.3, 51.3, 64.8, 77.3, 82.5, 88.9, 95.4, 101.8], "energy_meV_per_formula_unit": [0.0, 5.9, 18.4, 29.0, 31.6, 22.6, 14.6, 26.5, 39.3, 36.3, 24.3, 9.7, 3.5], "largest_force_left_eV_per_A": 0.04}}, "top": {"r²SCAN+rVV10": {"a_b_c_A": [5.254, 5.083, 5.089], "volume_per_cation_site_A3": 33.97, "by_element": {"V": {"coordination": 3.7, "bond_A": 1.79, "bader_charge_e": 2.21}, "Zr": {"coordination": 6.3, "bond_A": 2.134, "bader_charge_e": 2.69}, "O": {"coordination": 3.1, "bond_A": 2.124, "bader_charge_e": -1.34}, "N": {"coordination": 1.1, "bond_A": 1.698, "bader_charge_e": -1.31}}, "mean_anion_shifts_from_fluorite_A": {"tetragonal_along_a": 0.325, "polar_along_c": -0.133, "antipolar_along_c": -0.11}}, "gap_eV": {"r²SCAN+rVV10": 2.45, "HSE06": 3.61}}}, "with the layers changing roles": {"motion": "The spacer layers turn polar as the polar ones turn into spacers. Halfway is the Pbcn structure, or the tetragonal one where the antipolar shift vanishes.", "barrier_meV_per_formula_unit": {"r²SCAN+rVV10": 36.2, "r²SCAN": 34.4, "PBEsol": 35.8, "LDA": 35.0, "HSE06": 37.5}, "polarisation_uC_per_cm2": {"r²SCAN+rVV10": 50.0, "r²SCAN": 47.6, "PBEsol": 51.1, "LDA": 53.8}, "steepest_slope_as_a_field_there_and_back_MV_per_cm": {"r²SCAN": [9.3, 7.3], "PBEsol": [9.6, 8.3], "LDA": [9.7, 8.3]}, "reversed_state's_energy_meV_per_formula_unit": {"r²SCAN+rVV10": 8.9, "r²SCAN": 8.3, "PBEsol": 7.1, "LDA": 8.0}, "no_field": "In r²SCAN+rVV10 the band takes another way, or is too irregular for one.", "antipolar_shift_near_halfway_A": {"r²SCAN+rVV10": 0.02, "r²SCAN": 0.02, "PBEsol": 0.02, "LDA": 0.01}, "r²SCAN+rVV10": {"anions'_mean_travel_against_the_cations_A": 0.538, "effective_charge_of_an_anion_over_that_travel_e": -1.96, "images": {"charge_switched_uC_per_cm2": [0.0, 6.8, 14.0, 25.6, 23.5, 22.7, 27.3, 38.5, 53.3, 64.0, 73.5, 80.4, 87.1, 93.6, 100.0], "energy_meV_per_formula_unit": [0.0, 5.6, 19.5, 33.7, 32.7, 32.1, 33.9, 27.6, 23.5, 31.7, 36.2, 33.3, 24.1, 13.7, 8.9], "largest_force_left_eV_per_A": 0.06}}, "top": {"r²SCAN+rVV10": {"a_b_c_A": [5.255, 5.083, 5.085], "volume_per_cation_site_A3": 33.96, "by_element": {"V": {"coordination": 4.0, "bond_A": 1.808, "bader_charge_e": 2.23}, "Zr": {"coordination": 6.3, "bond_A": 2.133, "bader_charge_e": 2.69}, "O": {"coordination": 3.1, "bond_A": 2.123, "bader_charge_e": -1.34}, "N": {"coordination": 1.1, "bond_A": 1.71, "bader_charge_e": -1.32}}, "mean_anion_shifts_from_fluorite_A": {"tetragonal_along_a": 0.324, "polar_along_c": -0.112, "antipolar_along_c": 0.102}}, "gap_eV": {"r²SCAN+rVV10": 2.83, "HSE06": 3.98}}}, "across the cation planes": {"motion": "The threefold oxygens go on through a plane of cations, by the Pbcm structure. That moves charge the opposite way to the other two routes.", "barrier_meV_per_formula_unit": {"r²SCAN+rVV10": 125.0, "r²SCAN": 139.5, "PBEsol": 129.4, "LDA": 123.5, "HSE06": 161.0}, "polarisation_uC_per_cm2": {"r²SCAN+rVV10": 69.2, "r²SCAN": 70.9, "PBEsol": 68.8, "LDA": 67.8}, "steepest_slope_as_a_field_there_and_back_MV_per_cm": {"r²SCAN+rVV10": [12.7, 12.7], "r²SCAN": [13.5, 13.4], "PBEsol": [13.4, 13.5], "LDA": [13.8, 14.0]}, "reversed_state's_energy_meV_per_formula_unit": {"r²SCAN+rVV10": 0.1, "r²SCAN": 0.1, "PBEsol": 0.1, "LDA": 0.1}, "r²SCAN+rVV10": {"anions'_mean_travel_against_the_cations_A": 0.72, "effective_charge_of_an_anion_over_that_travel_e": -2.03, "images": {"charge_switched_uC_per_cm2": [0.0, 8.6, 19.3, 32.5, 49.6, 69.2, 88.1, 105.1, 118.7, 129.8, 138.4], "energy_meV_per_formula_unit": [0.0, 7.7, 30.8, 65.9, 105.3, 125.0, 106.6, 68.1, 31.9, 7.7, 0.1], "largest_force_left_eV_per_A": 0.04}}, "top": {"r²SCAN+rVV10": {"a_b_c_A": [5.29, 4.991, 4.986], "volume_per_cation_site_A3": 32.91, "by_element": {"V": {"coordination": 3.7, "bond_A": 1.834, "bader_charge_e": 2.16}, "Zr": {"coordination": 6.1, "bond_A": 2.127, "bader_charge_e": 2.67}, "O": {"coordination": 3.1, "bond_A": 2.11, "bader_charge_e": -1.33}, "N": {"coordination": 1.0, "bond_A": 1.632, "bader_charge_e": -1.15}}, "mean_anion_shifts_from_fluorite_A": {"tetragonal_along_a": 0.369, "polar_along_c": 0.623, "antipolar_along_c": 0.623}}, "gap_eV": {"r²SCAN+rVV10": 2.5, "HSE06": 3.79}}}}, "easiest_uniform_route": {"r²SCAN+rVV10": "with the layers changing roles", "r²SCAN": "with the layers changing roles", "PBEsol": "with the layers changing roles", "LDA": "with the layers changing roles", "HSE06": "with the layers changing roles or by the tetragonal structure (within 2 meV)"}, "lowest_free_path_found": {"search": "PET-MAD relaxed 14 paths, towards 3 reversed states. The one that was kept, by its r²SCAN+rVV10 top, began as the route with the layers changing roles, taken as a moving front. It has 2 high summits in PET-MAD, of which r²SCAN+rVV10 refined 2.", "barrier_meV_per_formula_unit": {"r²SCAN+rVV10": 29.6, "r²SCAN": 28.7, "PBEsol": 30.0, "LDA": 27.4, "HSE06": 29.4}, "r²SCAN+rVV10": {"barrier_eV_per_cell": 0.95, "barrier_over_the_lowest_uniform_one": 0.82, "rows_of_oxygen_at_the_top": {"under a fifth of the way": 8, "on their way": 7, "over four fifths of the way": 1}}, "top": {"r²SCAN+rVV10": {"a_b_c_A": [5.249, 5.082, 5.088], "volume_per_cation_site_A3": 33.93, "by_element": {"V": {"coordination": 4.0, "bond_A": 1.814, "bader_charge_e": 2.2}, "Zr": {"coordination": 6.3, "bond_A": 2.134, "bader_charge_e": 2.69}, "O": {"coordination": 3.1, "bond_A": 2.127, "bader_charge_e": -1.34}, "N": {"coordination": 1.0, "bond_A": 1.647, "bader_charge_e": -1.23}}, "mean_anion_shifts_from_fluorite_A": {"tetragonal_along_a": 0.323, "polar_along_c": 0.122, "antipolar_along_c": 0.099}}, "gap_eV": {"r²SCAN+rVV10": 2.67, "HSE06": 3.99}}}, "changes": {"from": "ZrO2, stress-free", "the barrier to uniform reversal by the tetragonal structure, in meV per formula unit": {"r²SCAN+rVV10": -3.0, "r²SCAN": -3.2, "PBEsol": -2.9, "HSE06": -1.6, "methods_agree_on_the_sign": "too close to tell"}, "the barrier to uniform reversal with the layers changing roles, in meV per formula unit": "Not compared, as the two cases' bands pass by different structures halfway.", "the barrier to uniform reversal across the cation planes, in meV per formula unit": {"r²SCAN+rVV10": -4.1, "r²SCAN": -2.9, "PBEsol": -5.4, "LDA": -7.2, "HSE06": -2.8, "methods_agree_on_the_sign": "yes"}, "the barrier on the lowest free path found, in meV per formula unit": {"r²SCAN+rVV10": -12.6, "r²SCAN": -12.1, "PBEsol": -11.6, "LDA": -10.9, "HSE06": -11.5, "methods_agree_on_the_sign": "yes", "note": "The two paths lead to different reversed states, by different routes, which the methods can rank differently. The two paths differ in kind, as only one has its rows in step at its top."}, "the polarisation that reverses by the tetragonal structure, in μC/cm²": {"r²SCAN+rVV10": -2.8, "r²SCAN": -3.1, "PBEsol": -2.7, "LDA": -2.2, "methods_agree_on_the_sign": "yes"}, "the polarisation that reverses across the cation planes, in μC/cm²": {"r²SCAN+rVV10": 2.7, "r²SCAN": 3.1, "PBEsol": 2.6, "LDA": 1.7, "methods_agree_on_the_sign": "yes"}}, "r²SCAN+rVV10_structure_at_the_top_with_the_layers_changing_roles": {"cell_A": [[10.51, 0.0, 0.0], [0.0, 10.166, 0.0], [0.0, 0.0, 10.17]], "fractional_positions": {"V": "0.0098 0.9942 0.0100", "Zr": "0.0068 0.9968 0.5272; 0.9992 0.2437 0.2649; 0.9899 0.2587 0.7774; 0.0076 0.4996 0.0243; 0.0050 0.4981 0.5239; 0.9906 0.7524 0.2705; 0.9926 0.7615 0.7825; 0.2391 0.0013 0.2760; 0.2449 0.9994 0.7746; 0.2594 0.2589 0.0284; 0.2576 0.2556 0.5265; 0.2393 0.5003 0.2778; 0.2424 0.4978 0.7752; 0.2564 0.7551 0.0234; 0.2568 0.7552 0.5261; 0.5048 0.9983 0.0275; 0.5070 0.9981 0.5260; 0.4936 0.2547 0.2799; 0.4923 0.2582 0.7755; 0.5062 0.4981 0.0291; 0.5090 0.4992 0.5259; 0.4908 0.7513 0.2799; 0.4946 0.7561 0.7760; 0.7432 0.9902 0.2776; 0.7418 0.0039 0.7765; 0.7480 0.2498 0.0220; 0.7618 0.2531 0.5222; 0.7502 0.4935 0.2734; 0.7443 0.5007 0.7769; 0.7468 0.7505 0.0275; 0.7615 0.7545 0.5287", "O": "0.1652 0.1327 0.1419; 0.0868 0.1069 0.3788; 0.1642 0.1106 0.6268; 0.0794 0.1066 0.8843; 0.1042 0.3782 0.1490; 0.1487 0.3635 0.3956; 0.1035 0.3675 0.6478; 0.1441 0.3660 0.8974; 0.1552 0.6279 0.1367; 0.0865 0.6091 0.3782; 0.1669 0.6085 0.6254; 0.0907 0.6159 0.8815; 0.0857 0.8859 0.1386; 0.1460 0.8625 0.3922; 0.1053 0.8667 0.6482; 0.1477 0.8711 0.8977; 0.4166 0.1453 0.1272; 0.3389 0.1392 0.3803; 0.4138 0.1405 0.6304; 0.3333 0.1434 0.8785; 0.3543 0.3902 0.1487; 0.3975 0.3843 0.4000; 0.3545 0.3849 0.6488; 0.3956 0.3875 0.8975; 0.4097 0.6432 0.1280; 0.3384 0.6389 0.3807; 0.4160 0.6423 0.6282; 0.3380 0.6418 0.8776; 0.3448 0.8882 0.1467; 0.3957 0.8837 0.3999; 0.3545 0.8847 0.6494; 0.3973 0.8860 0.8979; 0.6680 0.1038 0.1273; 0.5885 0.1097 0.3777; 0.6636 0.1140 0.6269; 0.5861 0.1177 0.8824; 0.6028 0.3640 0.1479; 0.6499 0.3659 0.3978; 0.6052 0.3709 0.6499; 0.6442 0.3737 0.8998; 0.6591 0.6059 0.1304; 0.5892 0.6080 0.3765; 0.6643 0.6146 0.6305; 0.5905 0.6180 0.8837; 0.5939 0.8648 0.1479; 0.6455 0.8638 0.4008; 0.6052 0.8712 0.6500; 0.6474 0.8731 0.8994; 0.9233 0.1080 0.1153; 0.8412 0.1349 0.3760; 0.9152 0.1398 0.6301; 0.8286 0.1592 0.8662; 0.8541 0.3603 0.1493; 0.9022 0.3776 0.3947; 0.8540 0.3852 0.6469; 0.8949 0.3960 0.8955; 0.9034 0.6191 0.1375; 0.8399 0.6332 0.3855; 0.9173 0.6423 0.6324; 0.8385 0.6519 0.8770; 0.8362 0.8532 0.1680; 0.8978 0.8798 0.4029; 0.8555 0.8851 0.6551", "N": "0.9046 0.9065 0.9184"}}, "run_times": ["tighter r²SCAN+rVV10 relaxations of the phases in our DFT code, 4 runs (96 atoms): 48 to 87 s each on 8 vCPUs (AMD EPYC 9755, Intel Xeon 6975P-C).", "one route's r²SCAN+rVV10 relaxations and elastic bands in our DFT code, with starts and steps from PET-MAD, 3 runs (96 atoms): 583 to 2,590 s each on 8 vCPUs (AMD EPYC 9755, Intel Xeon Platinum 8488C).", "a search for paths with PET-MAD, and its r²SCAN+rVV10 saddles in our DFT code, 2 runs (96 atoms): 1,117 to 1,163 s each on 16 vCPUs (AMD EPYC 9755, Intel Xeon 6975P-C).", "r²SCAN+rVV10 single points in our DFT code, with a search for lower electronic states and Bader charges (96 atoms): 3,074 s on 8 vCPUs (AMD EPYC 9755).", "the phases, bands and saddle relaxed again in r²SCAN, in our DFT code, with steps from PET-MAD (96 atoms): 1,986 s on 8 vCPUs (AMD EPYC 9755).", "tighter r²SCAN relaxations of the phases in our DFT code (96 atoms): 203 s on 8 vCPUs (AMD EPYC 9755).", "r²SCAN single points in our DFT code, with a search for lower electronic states (96 atoms): 687 s on 8 vCPUs (AMD EPYC 9755).", "the phases, bands and saddle relaxed again in PBEsol, in our DFT code, with steps from PET-MAD (96 atoms): 1,455 s on 8 vCPUs (AMD EPYC 9755).", "tighter PBEsol relaxations of the phases in our DFT code (96 atoms): 223 s on 8 vCPUs (AMD EPYC 9755).", "PBEsol single points in our DFT code, with a search for lower electronic states (96 atoms): 199 s on 8 vCPUs (AMD EPYC 9755).", "the phases, bands and saddle relaxed again in LDA, in our DFT code, with steps from PET-MAD (96 atoms): 2,164 s on 8 vCPUs (AMD EPYC 9755).", "tighter LDA relaxations of the phases in our DFT code (96 atoms): 144 s on 8 vCPUs (AMD EPYC 9755).", "LDA single points in our DFT code, with a search for lower electronic states (96 atoms): 139 s on 8 vCPUs (AMD EPYC 9755).", "HSE06 single points in our DFT code, with a search for lower electronic states (96 atoms): 60 s on one H100.", "r²SCAN+rVV10 single points in our DFT code, with a search for lower electronic states and Berry phases (96 atoms): 2,699 s on 8 vCPUs (AMD EPYC 9755).", "r²SCAN single points in our DFT code, with a search for lower electronic states and Berry phases (96 atoms): 2,115 s on 8 vCPUs (AMD EPYC 9755).", "PBEsol single points in our DFT code, with a search for lower electronic states and Berry phases (96 atoms): 603 s on 8 vCPUs (AMD EPYC 9755).", "LDA single points in our DFT code, with a search for lower electronic states and Berry phases (96 atoms): 500 s on 8 vCPUs (AMD EPYC 9755)."]}